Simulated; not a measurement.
{"formula": "Hg2P3Cl", "space_group": "C2/c", "property": "lattice thermal conductivity", "of": {"temperature_K": 600}, "method": {"name": "the phonons' Boltzmann equation with three-phonon, four-phonon and isotope scattering, and wave-like tunnelling between branches, on forces from r²SCAN", "program": "The DFT code, phono3py 4.13 and FourPhonon 1.3, with our own scripts for the force constants", "known_error": "In our test of r²SCAN near 300 K on 7 crystals with such strongly damped phonons, it was typically a factor of 1.4 from the measured value, and mostly too low."}, "notes": ["The crystal is taken as perfectly ordered, and any mixing of its elements on one kind of site, as in a solid solution, would usually lower the conductivity, and greatly if their masses differ widely.", "The conductivity is a mean over directions, for the perfect lattice as it is at 0 K, whether or not that survives to this temperature.", "The force constants were fitted to the forces in 118 randomly displaced supercells, with Born charges found by perturbation theory with r²SCAN.", "The strongest bonds set the cubic forces' share, which says little of a loosely held atom.", "The carriers' medians are weighted by the heat that each mode carries, and that of the free path needn't be the product of the other two. These medians follow whichever modes still carry the heat, so more scattering can raise them.", "Branches are counted from the lowest at each wavevector.", "The phonons' mesh has 686 wavevectors, and a listed mode's share of the heat is that of all its equivalent wavevectors together. The modes nearest Γ also stand for the longer waves that the mesh misses, so their shares, and those of the lowest frequencies, depend on the mesh. The four-phonon rates are sampled at random, so the lifetime and share of a mode that is scattered mostly that way can be far off.", "Tunnelling between branches is in the conductivity, and is left out of the shares of the heat and of the medians.", "Wavevectors q are in the reciprocal axes of the conventional cell.", "The values leave out spin–orbit coupling.", "The remaining notes are on the crystal's structure and ground state.", "The gap in r²SCAN is typically 20 to 30% too narrow, by our tests."], "caution": "Some of these results are doubtful; see the notes after them.", "structure": {"cell": {"a": 7.902, "b": 8.888, "c": 7.697, "beta": 97.99}, "sites": [["Hg", "8f", 0.2238, 0.1352, 0.1673], ["P", "4e", 0, 0.306, 0.25], ["P", "8f", 0.117, 0.4426, 0.4736], ["Cl", "4e", 0, 0.8722, 0.25]], "relaxed_in": "r²SCAN", "starting_structure": "a calculated one from the Materials Project"}, "values": {"conductivity_W_per_m_K": 0.73, "conductivity_by_axis_W_per_m_K": {"a": 0.81, "b": 0.67, "c": 0.76}, "principal_conductivities_W_per_m_K": [0.56, 0.67, 0.96], "isotopically_pure_conductivity_W_per_m_K": 0.73, "conductivity_in_100_nm_grains_W_per_m_K": 0.64, "conductivity_by_axis_within_one_100_nm_grain_W_per_m_K": {"a": 0.7, "b": 0.6, "c": 0.68}, "frequency_below_which_heat_is_carried_in_100_nm_grains_cm-1": {"50%": 58, "90%": 267}, "percent_of_heat_by_the_lowest_three_branches_in_100_nm_grains": 40, "lattice_thermal_diffusivity_mm2_per_s": 0.4, "isochoric_heat_capacity_MJ_per_m3_K": 1.81, "heat_carriers": {"median_free_path_nm": 3.8, "median_speed_km_per_s": 1.6, "median_lifetime_ps": 2.8, "percent_of_heat_capacity_that_carries_half_the_heat": 1.6}, "frequency_below_which_heat_is_carried_cm-1": {"50%": 42, "90%": 257}, "percent_of_heat_by_frequency_cm-1": {"0 to 50": 53, "50 to 100": 24, "100 to 150": 6, "150 to 200": 6, "200 to 250": 1, "250 to 300": 8, "over 300": 3}, "percent_of_heat_by_branch": {"1": 23, "2": 18, "3": 7, "4": 1, "5": 2, "6": 2, "7 to 36": 47}, "modes_that_carry_the_most_heat": [{"branch": 2, "at": "q = (1/7, 1/7, 0)", "equivalent_wavevectors": 4, "frequency_cm-1": 16, "speed_km_per_s": 1.9, "lifetime_ps": 32, "percent_of_heat": 2.6}, {"branch": 1, "at": "q = (1/7, 1/7, 0)", "equivalent_wavevectors": 4, "frequency_cm-1": 12, "speed_km_per_s": 1.6, "lifetime_ps": 42, "percent_of_heat": 2.5}, {"branch": 1, "at": "q = (1/7, 0, 0)", "equivalent_wavevectors": 2, "frequency_cm-1": 12, "speed_km_per_s": 1.9, "lifetime_ps": 46, "percent_of_heat": 2.5}, {"branch": 1, "at": "q = (0, 0, 1/7)", "equivalent_wavevectors": 2, "frequency_cm-1": 12, "speed_km_per_s": 1.9, "lifetime_ps": 42, "percent_of_heat": 2.3}, {"branch": 2, "at": "q = (1/7, 1/7, −1/7)", "equivalent_wavevectors": 4, "frequency_cm-1": 19, "speed_km_per_s": 2.2, "lifetime_ps": 20, "percent_of_heat": 2.2}, {"branch": 1, "at": "q = (0, 1/7, 0)", "equivalent_wavevectors": 2, "frequency_cm-1": 9, "speed_km_per_s": 1.7, "lifetime_ps": 56, "percent_of_heat": 2.0}, {"branch": 1, "at": "q = (0, 1/7, 1/7)", "equivalent_wavevectors": 4, "frequency_cm-1": 15, "speed_km_per_s": 1.6, "lifetime_ps": 30, "percent_of_heat": 1.9}, {"branch": 2, "at": "q = (0, 0, 1/7)", "equivalent_wavevectors": 2, "frequency_cm-1": 13, "speed_km_per_s": 2.1, "lifetime_ps": 28, "percent_of_heat": 1.8}], "heat_capacity_weighted_anharmonic_linewidth_percent_of_frequency": 7.1, "that_linewidth_without_four_phonon_scattering_percent": 2.8, "cubic_forces_at_classical_thermal_displacements_percent_of_harmonic": 22, "four_phonon_percent_of_heat_carrying_phonons_scattering": 40, "tunnelling_percent_of_conductivity": 20}, "ground_state": {"method": "r²SCAN", "program": "dft", "energy_above_hull_meV_per_atom": 0, "magnetic_order": "none"}, "notes_on_the_results": {"notes": ["The direction of the lowest principal value lies 38° from the normal to a and b.", "The conductivity would be 87% higher without four-phonon scattering, and unchanged in the relaxation-time approximation. The rise without four-phonon scattering is more than those collisions' share suggests, partly since it rests on modes with little other scattering, which are sampled coarsely.", "Our own correction for the longest sound waves, which phono3py's mesh samples poorly, gives 10% of the conductivity.", "The grains' walls are taken to scatter every phonon. The conductivity in grains includes 0.14 W/(m K) of tunnelling, which was calculated again with the walls' scattering added to the modes' widths. The values by axis within one grain include tunnelling.", "Tunnelling isn't calculated again for the mean values without four-phonon scattering and with one isotope of each element, but is held at 0.14 W/(m K).", "By the fitted force constants, the lowest optical mode at Γ is 34 cm⁻¹, with 98% of its kinetic energy on Hg; and the lowest mode of the waves that double the cell, at the zone-boundary point q = (1, 0, 0), is 20 cm⁻¹, with 89% of its kinetic energy on Hg. Under 40 cm⁻¹ the fit can be off by tens of cm⁻¹, and can hide a weak instability. A mode can be low because its atoms are heavy, so these shares needn't show which atom is held most loosely.", "At 600 K its phonons are strongly damped. Heat then also shifts their frequencies, which is left out, and can change the value by a third or more.", "A separate calculation of its harmonic spectrum, by frozen waves, found no imaginary mode at its own wavevectors."]}, "run_times": {"this_property": ["Drawing of randomly displaced supercells: 2 s on 4 vCPUs (AMD EPYC).", "r²SCAN single point, 102 runs: from 8 s (60 atoms, 4 k-points) to 32 s (60 atoms, 9 k-points) on 16 vCPUs, summing to 26 min.", "r²SCAN single point, 20 runs: from 21 s (48 atoms, 4 k-points) to 31 s (36 atoms, 9 k-points) on 4 vCPUs (AMD EPYC), summing to 8.8 min.", "r²SCAN DFPT permittivity and Born charges with their ground state (12 atoms, 60 k-points, further k-points of its own for the field's response): 44 s on 16 vCPUs (AMD EPYC).", "phono3py and FourPhonon, phonon Boltzmann transport with three-phonon scattering and randomly sampled four-phonon processes, after a fit of force constants to given forces (12 atoms, 686 three-phonon q-points): 6.9 min on 16 vCPUs (AMD EPYC).", "Together these used 9.7 vCPU-hours."]}}